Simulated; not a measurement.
{"formula": "K3Y2NpTe6", "space_group": "C2/m", "property": "magnetic ordering temperature, exchange couplings and magnons", "method": {"name": "r²SCAN+rVV10 fit to collinear orders' energies, with a classical Monte Carlo", "program": "The DFT code and UppASD 6.0.2", "known_error": "Our tests had too few crystals with such spins to give its error."}, "notes": ["These values belong to the calculated collinear order, which may well not be the real one, and another order would have others.", "The couplings are from the energies of collinear orders, with the relaxed crystal held. 10 runs were made, in cells of up to 24 atoms. The k-meshes have 12 to 18 points.", "The Curie–Weiss temperature is much rougher than an ordering temperature, and can have the wrong sign where couplings compete.", "With the same couplings, quantum spins S would have mean-field and Curie–Weiss temperatures (S + 1)/S times as large as these classical ones.", "The remaining notes are on the crystal's structure and ground state.", "A partly filled 5f shell has several states in r²SCAN, and a calculation can end in one that is up to 0.1 eV per atom above the lowest, with another gap and another ranking of the magnetic orders.", "The ground state's moments on neptunium are the spins alone, without the orbital moments that spin–orbit coupling brings. The real moments on neptunium, and their order, may be quite different, or they may vanish.", "With moments on an open 5f shell, the gap in r²SCAN+rVV10 was typically one to two thirds of HSE06's in our tests, both without spin–orbit coupling, which may narrow them.", "With spin–orbit coupling a gap in r²SCAN+rVV10 is usually too narrow, so it needn't be nearer the real one than the gap without.", "r²SCAN+rVV10 can choose the wrong magnetic order, or give one to a crystal that really has none."], "caution": "Some of these results are doubtful; see the notes after them.", "values": {"curie_temperature_K": null}, "structure": {"cell": {"a": 7.815, "b": 13.497, "c": 8.502, "beta": 107.73}, "sites": [["K", "2a", 0, 0, 0], ["K", "4g", 0, 0.3352, 0], ["Y", "4h", 0, 0.1667, 0.5], ["Np", "2d", 0, 0.5, 0.5], ["Te", "4i", 0.2311, 0, 0.7129], ["Te", "8j", 0.2415, 0.3305, 0.7138]], "relaxed_in": "r²SCAN+rVV10", "starting_structure": "a calculated one from the Alexandria database"}, "ground_state": {"method": "r²SCAN+rVV10", "program": "dft", "energy_above_hull_meV_per_atom": 0, "magnetic_order": "ferromagnetic", "kind_of_order_is_decided_in_this_method": false}, "notes_on_the_results": {"notes": ["Because of the f moments of Np, none of the figures below is given as a value.", "They are fitted to E = −Σ J e·e over pairs of unit vectors, so a positive J favours parallel spins. There are 3 couplings, out to 8.5 Å, which take in those of longer bonds. Of the couplings, 1 is too small to tell from none, and taken as none. The fit misses the energies by 0.47 meV per spin, where those energies span 210 meV per spin. The spins are Np 4.0 μB, by the orders' net moments. Spin–orbit coupling is left out, and the functional describes the f moments of Np badly, so what follows may be far from the truth.", "The chief couplings in meV, each with the first atom's number of such neighbours: Np–Np +53.0 (4 at 7.80 Å), −52.6 (2 at 7.81 Å).", "All of one atom's couplings add up to: Np +107 meV.", "Cooled in UppASD, the model ends in a spiral or canted state, 26 meV per spin below this order. That gain is 32.7% of the cooled state's energy. In that state the Np–Np pairs at 7.80 Å that are parallel in this order have a mean cosine of +0.50, and the Np–Np pairs at 7.81 Å that are parallel in this order have a mean cosine of −0.50.", "In a classical Monte Carlo (UppASD) the cooled state orders at 192 K, against 613 K in mean field. That state isn't the collinear order that was calculated. In one direction its order has next to no stiffness, since its layers or chains are hardly coupled or since couplings cancel, and a lone layer or chain of such spins never quite orders. So the Monte Carlo's figure is only an estimate: the temperature at which the order spreads across the finite sample that was simulated, or across one of its layers. Whether and where the real crystal orders would depend on its anisotropy and on quantum fluctuations, which are left out. The Curie–Weiss temperature is +413 K for these classical spins.", "The remaining notes are on the crystal's structure and ground state.", "The magnetic order is undecided, since the lowest states are too close to rank with confidence.", "The gap depends on the order: in r²SCAN+rVV10 and on the same k-points, another state, with opposed spins and no net moment, has a gap that is 0.20 eV wider."]}, "run_times": {"this_property": ["r²SCAN+rVV10 single point, 10 runs (24 atoms, spin-polarised): from 64 s to 7.0 min (both of those: 12 k-points) on 16 vCPUs, summing to 34 min.", "UppASD, classical Heisenberg Monte Carlo temperature scan with the model's ground state (1 spin and 3 couplings per cell, supercells of some thousands of spins): 42 s on 16 vCPUs (Intel Xeon).", "Together these used 9.2 vCPU-hours."]}}